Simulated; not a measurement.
{"formula": "HfPtZn11", "space_group": "C2/m", "property": "plasma frequency and Fermi velocity", "method": {"name": "r²SCAN", "program": "The DFT code and BoltzTraP2 26.3.1", "known_error": "In our tests on 28 metals, its plasma frequencies missed the measured ones by 13% in the median and were mostly too high, most of all in the magnets Fe and FeSn, at 1.7 and 2.6 times the measured."}, "notes": ["BoltzTraP2 interpolated the bands from 2390 irreducible k-points. The sums over the Fermi surface are at 300 K, without spin–orbit coupling. The plasma frequency is Drude's, unscreened. All electrons are taken to have one mean free path λ, which isn't calculated. Correlations that make electrons heavier are left out."], "structure": {"cell": {"a": 5.067, "b": 12.303, "c": 6.61, "beta": 112.1}, "sites": [["Hf", "2a", 0, 0, 0], ["Pt", "2c", 0, 0, 0.5], ["Zn", "2d", 0, 0.5, 0.5], ["Zn", "4e", 0.25, 0.25, 0], ["Zn", "8j", 0.0977, 0.3942, 0.208], ["Zn", "8j", 0.1679, 0.1752, 0.3502]], "relaxed_in": "r²SCAN", "starting_structure": "a calculated one from the Alexandria database"}, "values": {"plasma_frequency_eV": 4.93, "rms_fermi_velocity_1e5_m_per_s": 7.2, "resistivity_times_mean_free_path_1e-16_ohm_m2": 15.5, "lowest_plasma_frequency_eV": 4.34, "highest_plasma_frequency_eV": 5.7, "resistivity_times_mean_free_path_along_best_axis_1e-16_ohm_m2": 12.0, "resistivity_times_mean_free_path_along_worst_axis_1e-16_ohm_m2": 18.9}, "ground_state": {"method": "r²SCAN", "program": "dft", "energy_above_hull_meV_per_atom": 39, "magnetic_order": "none"}, "notes_on_the_results": {"notes": ["The plasma frequency is 5.70 eV at 9° from a, 4.63 at 9° from the normal to the ab plane and 4.34 along b, with a root mean square of 4.93. On their own k-mesh, these sums have 0.26 states per eV and atom at the Fermi level.", "The resistivity times λ is 12.0 × 10⁻¹⁶ Ω m² at 9° from a, 17.5 at 9° from the normal to the ab plane and 18.9 along b, with a harmonic mean of 15.5."]}, "run_times": {"this_property": ["r²SCAN single point with band energies, 8 runs (13 atoms, 240 k-points): from 12 s (bands at 124 k-points) to 44 s (bands at 870 k-points) on 16 vCPUs, summing to 3.7 min.", "BoltzTraP2, band interpolation and Boltzmann transport, 4 runs (13 atoms, 6 bands): from 6 s (124 irreducible k-points) to 32 s (2,390 irreducible k-points) on 4 vCPUs, summing to 55 s.", "Together these used 63 vCPU-minutes."]}}